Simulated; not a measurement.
{"formula": "InSbS", "space_group": "C2/m", "property": "self-trapping of a carrier as a small polaron", "of": {"carrier": "electron"}, "method": {"name": "r²SCAN+rVV10 supercell at one k-point, searched from several distortions in PBEsol, with the carrier's self-interaction avoided by taking its energy from an orbital of the distorted, neutral cell and its forces from a run with a twentieth of it, and corrected for the cell's size", "program": "VASP 6.6.1, with our DFT code for the permittivities, and pydefect 0.10.1 for the correction", "known_error": "In 34 cases in oxides and halides, of which only three were free holes, it agreed with measurement on whether a carrier traps itself."}, "notes": ["A starting distortion around a single atom was calculated for In, and for no other element.", "The values leave out spin–orbit coupling.", "The remaining notes are on the crystal's structure and ground state.", "Without spin–orbit coupling, a narrow gap in r²SCAN+rVV10 of a compound of Sb, Te, Hg or Tl can be too wide as well as too narrow."], "caution": "The crystal's structure or ground state is in some doubt; see the notes after the results.", "values": {"trapping_energy_eV": 0.0}, "structure": {"cell": {"a": 12.235, "b": 3.984, "c": 7.87, "beta": 112.81}, "sites": [["In", "4i", 0.176, 0, 0.1063], ["Sb", "4i", 0.1584, 0, 0.448], ["S", "4i", 0.3891, 0, 0.1122]], "relaxed_in": "r²SCAN+rVV10", "starting_structure": "a calculated one from the Alexandria database"}, "ground_state": {"method": "r²SCAN+rVV10", "program": "our DFT code", "energy_above_hull_meV_per_atom": 57, "magnetic_order": "none"}, "notes_on_the_results": {"notes": ["The supercell has 48 atoms, and its images lie 11.2 Å apart. In that cell, at one mean-value k-point, away from Γ, VASP relaxed four starting distortions with PBEsol, and then with r²SCAN+rVV10 the lowest that stayed localised and the likeliest that didn't. In r²SCAN+rVV10, at that k-point, the undistorted cell's lowest empty orbital is 56% on In, 29% on Sb and 16% on S, counting only what lies within spheres about the atoms, which would miss much of it if it is s-like.", "No self-trapped electron was found. Held on and around one In (one with 3 S and 1 Sb neighbours), it costs 0.38 eV more than a free electron at the conduction-band bottom, and is on the verge of spreading out. So the trapping energy is given as 0. A large polaron, wider than the cell, isn't ruled out.", "The remaining notes are on the crystal's structure and ground state.", "The crystal lies 57 meV per atom above another structure of this formula, one from our own calculations in space group Pnma."]}, "run_times": {"this_property": ["Our DFT code, r²SCAN single point, 2 runs (6 atoms): 3 s (60 k-points) and 10 s (240 k-points) on 4 vCPUs.", "Our DFT code, r²SCAN single point with band energies (6 atoms, 60 k-points, bands at 114 k-points): 4 s on 16 vCPUs (AMD EPYC).", "Our DFT code, r²SCAN single point with band energies, 3 runs (6 atoms, 60 k-points): from 3 s (bands at 11 k-points) to 5 s (bands at 22 k-points) on 4 vCPUs, summing to 12 s.", "Our DFT code, r²SCAN DFPT Γ-point phonons, permittivity and Born charges with their ground state (6 atoms, 108 k-points, further k-points of its own for the field's response): 32 s on 16 vCPUs (AMD EPYC).", "pydefect, finite-size charge corrections, 4 runs: 3 to 6 s each on 4 vCPUs (Intel Xeon), summing to 17 s."]}}